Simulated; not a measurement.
{"guest": "As", "face": "tetragonal MoSi₂(110)", "about": "As in place of Si, from the face inwards. That bears on whether it gathers at the face of a growing film of MoSi2, or is buried in it. The face was cut from the crystal with a = 3.22, c = 7.87 Å, with Mo and Si outermost.", "method": "Plane-wave PAW DFT in VASP 6.6.1, with its usual datasets at 450 eV. rev-vdW-DF2 made the structures, from the proposals of the learned potential PET-MAD. RPBE, BEEF-vdW and r²SCAN+rVV10 are single points on those, with all lengths scaled to each one's own lattice. The face is an ideal one, in a small cell with no other defect, and energies are electronic unless they say otherwise. The slab is Mo18Si36, 11.4 Å thick with its lowest 18 atoms held, in a cell of 0.54 nm² by 24.9 Å. Its k-mesh is 3×3 for structures and 5×5 for energies, which are extrapolated from a Gaussian smearing of 0.2 eV, and have a dipole correction. The slab's runs have no spin, and each state was tested for a magnet from one start in rev-vdW-DF2. Against rev-vdW-DF2's, lengths are +0.5% in RPBE, +0.0% in BEEF-vdW, -0.5% in r²SCAN+rVV10. The guest is counted from AsH3 less 3/2 H2, in the gas, and the atom that it replaces from solid Si, which needn't be in equilibrium with this compound.", "search": "One Si atom was replaced in each of 3 of its planes. At each site, PET-MAD relaxed 32 starts up to 1.5 Å off the site, and DFT the lowest one or two that stayed within 2.4 Å of it and left the other atoms on theirs. Any structure in which whole planes of the film had slid was set aside, even if lower, since these values are for the unfaulted film. The guest may be lower between the atoms, on top of the face, or where a neighbour has filled the site, none of which is sought here, and nor is any barrier.", "known_errors": ["Our check against measurements, mostly quoted ones, had only lone atoms in pure metals, with no halogen and only two on a lattice site. It added the interstitials' zero-point energies. For the deepest H's energy against the enthalpy of solution in the bulk, in 14 cases (H), rev-vdW-DF2 was off by a mean 0.11 eV (24% of their mean size), and by 21% in the changes between them, which met our mark. The first figure is 42% in RPBE, 52% in BEEF-vdW and 23% in r²SCAN+rVV10. For the face's state against the deepest, beside the enthalpy of segregation, in 15 cases (C, S, Si and H), rev-vdW-DF2 was off by a mean 0.29 eV (23% of their mean size), and by 56% in the changes between them, which missed our mark. The first figure is 25% in RPBE, 25% in BEEF-vdW and 30% in r²SCAN+rVV10. Those on a lattice site were off by 0.70 eV (50%) and 0.75 eV (79%), against measurements that we had marked beforehand as weak.", "In random samples, the differences between a case's states and tops moved by a mean 0.01 eV (1% of their mean size) and at most 0.10 eV, in 174 cases, with two more k-points each way in rev-vdW-DF2. Lone atoms' formation energies then moved by a mean 0.01 eV (1% of their mean size) and at most 0.14 eV, in 171 cases. The Bader charges' grid wasn't tested.", "Our DFT code, a second code with its own datasets, differed on the energies between states and tops by a mean 0.02 eV (1% of their mean size) and at most 0.14 eV, in 122 cases, and in r²SCAN+rVV10 by a mean 0.02 eV (1% of their mean size) and at most 0.15 eV, in 122 cases. It didn't repeat the formation energies.", "On lattice sites, a larger slab moved those differences in rev-vdW-DF2 by a mean 0.11 eV (13% of their mean size) and at most 0.53 eV, in 18 cases, and the formation energies by a mean 0.09 eV (5% of their mean size) and at most 0.59 eV, in 20 cases.", "Between the atoms, a larger slab moved those differences in rev-vdW-DF2 by a mean 0.08 eV (4% of their mean size) and at most 0.37 eV, in 9 cases, and the formation energies by a mean 0.05 eV (4% of their mean size) and at most 0.20 eV, in 9 cases.", "With three times the starts, on the same potential, 1 of 119 states and 1 of 15 tops were new or over 0.05 eV lower."], "sites": [{"site_under_the_outermost_atoms_Å": 0.0, "the_guest_lies": "in the site", "formation_energy_eV": {"rev-vdW-DF2": -0.74, "RPBE": -0.25, "BEEF-vdW": -0.57, "r²SCAN+rVV10": -0.46, "range": "0.49 eV, 97% of their mean size", "signs": "agree"}, "energy_over_that_at_4.5_Å_eV": {"rev-vdW-DF2": -0.67, "RPBE": -0.76, "BEEF-vdW": -0.76, "r²SCAN+rVV10": -0.66, "range": "0.10 eV, 14% of their mean size", "signs": "agree"}, "in_rev-vdW-DF2": {"move_off_the_site_Å": 0.34, "height_over_the_clean_face's_outermost_atoms_Å": 0.34, "nearest_neighbours_Å": {"Si": [2.62, 2.76, 2.76, 2.96], "Mo": [2.63, 2.63, 2.75, 2.87]}, "bader_charge_e": -0.43, "largest_move_of_a_film_atom_Å": 0.12, "it_and_its_neighbours_Å": "As 0.00 0.00 0.34; Si 1.30 -2.25 -0.03; Mo -1.38 -2.19 -0.11; Mo 2.59 0.09 -0.11; Mo -1.36 2.35 -0.11; Si 1.26 2.43 -0.01; Si -2.74 0.12 -0.01; Mo 0.60 -1.03 -2.28; Si -0.71 1.24 -2.25"}}, {"site_under_the_outermost_atoms_Å": 2.3, "the_guest_lies": "in the site", "formation_energy_eV": {"rev-vdW-DF2": -0.11, "RPBE": 0.48, "BEEF-vdW": 0.15, "r²SCAN+rVV10": 0.16, "range": "0.59 eV, 262% of their mean size", "signs": "differ"}, "energy_over_that_at_4.5_Å_eV": {"rev-vdW-DF2": -0.04, "RPBE": -0.03, "BEEF-vdW": -0.03, "r²SCAN+rVV10": -0.04, "range": "0.01 eV, of values near zero", "signs": "too near zero to tell"}, "in_rev-vdW-DF2": {"move_off_the_site_Å": 0.02, "height_over_the_clean_face's_outermost_atoms_Å": -2.24, "nearest_neighbours_Å": {"Mo": [2.51, 2.61, 2.61, 2.64, 2.66], "Si": [2.65, 2.69, 2.69, 2.72, 2.76]}, "bader_charge_e": -0.44, "largest_move_of_a_film_atom_Å": 0.14, "it_and_its_neighbours_Å": "As 0.00 0.00 -2.24; Mo 0.65 -1.13 -0.10; Mo 2.61 0.01 -2.30; Mo -1.32 -2.26 -2.30; Mo -1.32 2.28 -2.30; Si 1.32 -2.30 -2.24; Mo 0.65 -1.13 -4.56; Si 1.33 2.33 -2.24; Si -2.69 0.02 -2.24; Si -0.68 1.17 -4.60; Si -0.70 1.22 0.13"}}, {"site_under_the_outermost_atoms_Å": 4.5, "the_guest_lies": "in the site", "formation_energy_eV": {"rev-vdW-DF2": -0.07, "RPBE": 0.51, "BEEF-vdW": 0.19, "r²SCAN+rVV10": 0.2, "range": "0.58 eV, 239% of their mean size", "signs": "differ"}, "in_rev-vdW-DF2": {"move_off_the_site_Å": 0.01, "height_over_the_clean_face's_outermost_atoms_Å": -4.53, "nearest_neighbours_Å": {"Mo": [2.59, 2.61, 2.61, 2.63, 2.64], "Si": [2.66, 2.69, 2.69, 2.7, 2.72]}, "bader_charge_e": -0.44, "largest_move_of_a_film_atom_Å": 0.08, "it_and_its_neighbours_Å": "As 0.00 0.00 -4.53; Mo 0.65 -1.13 -2.29; Mo -1.32 -2.26 -4.55; Mo 2.61 0.01 -4.55; Mo 0.65 -1.13 -6.82; Mo -1.32 2.28 -4.55; Si 1.33 -2.31 -4.52; Si 1.34 2.33 -4.53; Si -2.69 0.01 -4.53; Si -0.68 1.17 -6.86; Si -0.68 1.17 -2.18"}}], "run_times": ["rev-vdW-DF2 single points on a crystal at several volumes in VASP, 2 runs (2 to 3 atoms): 395 to 444 s each on 16 vCPUs (AMD EPYC).", "RPBE single points on a crystal at several volumes in VASP, 2 runs (2 to 3 atoms): 23 to 72 s each on 16 vCPUs (AMD EPYC).", "BEEF-vdW single points on a crystal at several volumes in VASP, 2 runs (2 to 3 atoms): 395 to 454 s each on 16 vCPUs (AMD EPYC).", "r²SCAN+rVV10 single points on a crystal at several volumes in VASP, 2 runs (2 to 3 atoms): 367 to 568 s each on 16 vCPUs (AMD EPYC).", "a search with the learned potential PET-MAD, 4 runs (54 atoms): 27 to 50 s each on 16 vCPUs (AMD EPYC, Intel Xeon).", "rev-vdW-DF2 relaxation of a slab in VASP, with the learned potential PET-MAD choosing the steps, 5 runs (54 atoms): 353 to 663 s each on 16 vCPUs (AMD EPYC, Intel Xeon).", "rev-vdW-DF2 single point on a slab in VASP, with Bader's charges by critic2, 4 runs (54 atoms): 416 to 617 s each on 16 vCPUs (AMD EPYC, Intel Xeon).", "RPBE, BEEF-vdW and r²SCAN+rVV10 single points on a slab in VASP, 4 runs (54 atoms): 2,159 to 2,878 s each on 16 vCPUs (AMD EPYC, Intel Xeon).", "rev-vdW-DF2 test for spin in VASP, 4 runs (54 atoms): 1,835 to 7,175 s each on 16 vCPUs (AMD EPYC).", "rev-vdW-DF2 relaxation of a molecule, and its single points in four functionals, in VASP, 2 runs (2 to 4 atoms): 132 to 254 s each on 16 vCPUs (AMD EPYC)."]}